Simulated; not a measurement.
{"formula": "Mn2PdTe6", "space_group": "P-31m", "property": "one free layer's structure and bands, and the energy to peel it off the crystal", "method": {"name": "r²SCAN+rVV10", "program": "dft", "known_error": "Layers with moments or a Hubbard U are all but untested against measurement, and in our tests of r²SCAN+rVV10 on others its exfoliation energies lay within the wide scatter of measurements for three crystals and 35% under the one measurement for a fourth, and of gapless layers only graphene has been compared, whose work function it put 0.3 eV too low."}, "notes": ["Energies are for each Å² that the layer has in the crystal.", "The layer's values leave out spin–orbit coupling.", "The free layer keeps the order of spins that it has within the crystal, and no other was tried.", "r²SCAN can give a metal moments that the real one lacks, so the layer's may be false, and so may the bands that it has with them.", "The shortest contact between the crystal's layers is Te–Te.", "The layer was relaxed with about 14 Å of vacuum between its images, keeping its symmetry, and wasn't tested for distortions or unstable vibrations. Its cell is converged to about 0.3% by its stress, with any steps made between relaxations in fixed cells.", "The space group and the ground state are the bulk crystal's, as are the sizes of the errors in the later notes, though their warnings about the method hold for the layer too.", "The remaining notes are on the crystal's structure and ground state.", "r²SCAN+rVV10 can give a metal moments that are too large, or that the real one lacks, and can choose the wrong order."], "values": {"exfoliation_energy_meV_per_Å2": 26.4, "exfoliation_energy_meV_per_atom": 120, "layer_band_gap_eV": 0.0, "layer_states_at_fermi_level_per_eV_per_atom": 0.45, "layer_work_function_eV": 4.81, "layer_magnetic_order": "ferromagnetic", "layer_net_moment_μB_per_formula_unit": 6.26, "layer_thickness_between_outermost_nuclei_Å": 3.11, "layer_strain_when_freed_percent": -4.1, "layer_spacing_in_the_crystal_Å": 5.65, "shortest_contact_between_layers_Å": 3.57}, "structure": {"free_layer": {"layer_group_in_its_standard_setting": "p-31m", "cell": {"a": 6.595, "b": 6.595, "gamma": 120.0}, "columns": ["element", "x", "y", "height_Å", "moment_within_its_sphere_μB"], "atoms": [["Mn", 0.3333, 0.6667, 0.0, 3.53], ["Mn", 0.6667, 0.3333, 0.0, 3.53], ["Pd", 0.0, 0.0, 0.0, 0.04], ["Te", 0.0, 0.333, -1.555, -0.11], ["Te", 0.333, 0.0, -1.555, -0.11], ["Te", 0.667, 0.667, -1.555, -0.11], ["Te", 0.0, 0.667, 1.555, -0.11], ["Te", 0.333, 0.333, 1.555, -0.11], ["Te", 0.667, 0.0, 1.555, -0.11]], "relaxed_in": "r²SCAN+rVV10"}, "bulk_crystal": {"cell": {"a": 6.879, "c": 5.649}, "sites": [["Mn", "2c", "1/3", "2/3", 0], ["Pd", "1a", 0, 0, 0], ["Te", "6k", 0.3333, 0, 0.2577]], "relaxed_in": "r²SCAN+rVV10", "starting_structure": "a calculated one from the Alexandria database"}}, "ground_state": {"method": "r²SCAN+rVV10", "program": "dft", "energy_above_hull_meV_per_atom": 25, "magnetic_order": "ferromagnetic"}, "run_times": {"this_property": ["r²SCAN+rVV10 single point, 8 runs (9 atoms, spin-polarised): from 9 s (81 k-points, cell with vacuum) to 63 s (768 k-points) on 16 vCPUs (AMD EPYC), summing to 4.3 min.", "r²SCAN+rVV10 relaxation in a fixed cell, 6 runs (9 atoms, 64 k-points, spin-polarised, cell with vacuum): from 11 s (4 steps) to 18 s (5 steps) on 16 vCPUs (AMD EPYC), summing to 84 s.", "r²SCAN+rVV10 single point with band energies (9 atoms, 81 k-points, bands at 54 k-points, spin-polarised, cell with vacuum): 30 s on 16 vCPUs (AMD EPYC).", "Together these used 99 vCPU-minutes."]}}